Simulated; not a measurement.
{"material": "amorphous Si₅₄Al₂₃La₁₈B₅ oxide", "nominal_atomic_percent": {"Al": 8.3, "B": 1.81, "La": 6.5, "O": 63.9, "Si": 19.49}, "how_its_cells_were_made": "The learned potential PET-MAD-S 1.6 cooled 6 melts of about 98 atoms (starting temperature 4100 to 4500 K) at 110 to 120 K/ps, with its pressure corrected to DFT's, to 45% of their starting temperature, and then to 300 K in a few ps. VASP, in r²SCAN+rVV10 without spin, then relaxed each glass's atoms and volume at 0 K. Springs kept the hot anions from pairing. So fast a quench leaves more disorder than a real glass has, and the composition may really crystallise or unmix.", "cell": "Number 6 of 6. One cell's values scatter about the glass's.", "atoms_in_the_cell": {"Al": 9, "B": 2, "La": 7, "O": 65, "Si": 19}, "structure": {"method": "A learned potential's quench, last relaxed in r²SCAN+rVV10 by our DFT code.", "cubic_cell_side_angstrom": 11.15, "positions_angstrom": {"Al": [[8.21, 0.7, 0.16], [3.56, 10.21, 10.63], [8.13, 0.31, 3.25], [0.97, 6.27, 2.3], [0.62, 9.38, 1.51], [5.29, 0.07, 6.8], [0.95, 9.38, 9.46], [1.39, 2.29, 5.08], [1.6, 1.37, 10.25]], "B": [[3.34, 9.76, 7.91], [9.92, 6.42, 7.87]], "La": [[0.3, 9.38, 6.05], [6.2, 9.21, 2.3], [10.51, 6.64, 10.64], [3.8, 7.9, 5.37], [8.24, 9.37, 8.79], [10.31, 3.31, 7.41], [6.6, 3.41, 7.73]], "O": [[8.06, 7.95, 2.44], [2.29, 3.26, 3.99], [6.93, 0.25, 10.16], [9.86, 7.7, 8.31], [10.47, 9.28, 2.66], [4.01, 10.02, 6.71], [8.14, 5.1, 10.9], [10.32, 3.85, 10.99], [10.44, 6.76, 2.07], [5.16, 1.27, 5.52], [8.12, 8.29, 6.31], [8.53, 3.19, 9.09], [6.03, 8.9, 4.73], [3.55, 7.29, 7.57], [1.36, 7.58, 9.27], [1.85, 5.28, 8.04], [8.2, 2.42, 0.45], [1.75, 2.99, 6.71], [9.79, 7.6, 4.48], [5.37, 1.01, 8.24], [7.89, 7.56, 10.11], [1.87, 10.73, 10.39], [4.73, 2.36, 3.07], [9.22, 4.39, 3.77], [9.59, 6.06, 6.57], [1.01, 5.04, 1.05], [5.37, 4.28, 1.36], [4.07, 3.82, 7.96], [6.34, 0.31, 3.35], [4.21, 8.01, 2.98], [3.56, 6.31, 1.12], [0.06, 8.95, 11.03], [3.91, 8.97, 0.65], [8.09, 10.88, 1.59], [4.27, 4.95, 3.55], [6.79, 5.48, 8.64], [5.47, 2.7, 9.97], [10.74, 10.13, 8.45], [7.57, 6.06, 4.93], [3.82, 11.1, 3.62], [9.47, 1.06, 7.52], [0.28, 1.58, 9.1], [3.2, 5.03, 5.8], [1.82, 5.91, 3.76], [4.07, 9.69, 9.06], [1.66, 10.6, 2.22], [1.97, 9.74, 7.89], [10.94, 3.1, 2.38], [1.45, 0.59, 4.74], [10.86, 2.79, 5.03], [6.64, 3.93, 3.74], [1.19, 7.43, 6.57], [8.37, 10.24, 4.53], [8.96, 1.75, 3.54], [1.71, 7.86, 1.78], [10.29, 5.4, 8.67], [8.07, 3.66, 6.01], [6.85, 10.36, 6.82], [9.43, 0.15, 10.16], [1.29, 2.36, 0.47], [4.51, 0.46, 10.96], [3.74, 4.57, 10.46], [5.76, 6.32, 10.95], [2.05, 9.3, 4.53], [2.9, 2.15, 9.46]], "Si": [[10.25, 0.52, 8.81], [5.01, 1.01, 3.93], [2.02, 6.95, 7.9], [2.81, 4.74, 4.22], [0.37, 3.54, 0.95], [2.23, 10.72, 3.72], [8.74, 6.98, 5.54], [3.97, 3.28, 9.54], [9.98, 2.95, 3.65], [7.3, 9.51, 5.5], [9.6, 7.94, 2.85], [2.7, 4.25, 7.13], [5.53, 1.01, 9.86], [8.74, 3.58, 10.65], [4.63, 5.36, 0.4], [7.12, 6.12, 10.07], [7.86, 4.47, 4.62], [3.36, 7.82, 1.64], [5.27, 3.86, 2.91]]}}, "density": {"method": "The volume that VASP's r²SCAN+rVV10 gave after the learned potential's quench.", "known_error": "It was 4% from the measured density (root mean square) in 45 oxide glasses and dense films.", "g_per_cm3": 3.37}, "thermal_conductivity": {"method": "Calculated by the harmonic theory of Allen and Feldman, in r²SCAN+rVV10 without spin, by our plane-wave PAW DFT code. That relaxed the cell's atoms again at its volume, to 0.003 eV/Å, and found its force constants by perturbation theory, at 500 eV and Γ. They were interpolated to 4×4×4 wavevectors, with the long-ranged forces of the Born charges. A mode's diffusivity sums its couplings to the others by the heat flux, and we gave that sum's delta function a Gaussian's standard deviation of 1.4 meV, which is four spacings of the lower half of the modes. The modes have Bose–Einstein statistics, and the structure is frozen at every temperature. Anharmonicity, the long free paths of sound waves, any electrons' heat and a film's interfaces are left out.", "known_error": "It usually reads low, and it failed its check on films. For about 55 bulk oxide glasses at room temperature, it gave a median 0.8 of the measured value, and 0.65 to 1.1 for eight in ten. About a quarter of those were measured as diffusivities, which we multiplied by our own heat capacities. For 19 oxide and nitride films the median was 0.8 too, but that range was 0.5 to 1.6, and it predicted the changes between one laboratory's films no better than assuming none. In–Zn and In–Ga–Zn oxides read 0.45 to 0.75, and no oxide of Hf or Zr could be checked. Other temperatures are nearly unchecked, and the cold values can be much lower still, as Si₃N₄'s was at 100 K.", "at_300_k_w_per_m_k": 0.777, "along_x_y_and_z_at_300_k_w_per_m_k": [0.818, 0.76, 0.752], "by_temperature_w_per_m_k": {"100 K": 0.392, "150 K": 0.542, "200 K": 0.646, "250 K": 0.721, "300 K": 0.777, "400 K": 0.851, "500 K": 0.896, "600 K": 0.925}}, "dielectric_response": {"method": "Perturbation theory in r²SCAN+rVV10 by our DFT code, on a shifted 2×2×2 mesh, with the ions' part from the harmonic modes at Γ. One soft mode can dominate that part in a cell.", "known_error": "These weren't themselves checked against measurements. In 356 oxide cells both constants were a median 2% above those of a method in VASP, whose static constant erred by about 25% against measured oxides. That one was 1.6 to 1.8 times too high for five of nine films with much La or Zr, and only 0.4 to 0.6 of the four highest measured constants, those of Nb₂O₅, SrTa₂O₆, LaLuO₃ and a bismuth borate.", "electronic_dielectric_constant": 2.7, "static_dielectric_constant": 8.03, "mean_born_charges_e": {"Al": 2.74, "B": 2.08, "La": 3.84, "O": -1.79, "Si": 3.2}}, "run_times": ["r²SCAN+rVV10 relaxation, perturbation theory with a field and Allen–Feldman sums in our DFT code (102 atoms): 445 s on 16 vCPUs (AMD EPYC)."]}